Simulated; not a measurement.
{"formula": "YAg7Al5", "space_group": "Imm2", "property": "plasma frequency and Fermi velocity", "method": {"name": "r²SCAN", "program": "The DFT code and BoltzTraP2 26.3.1", "known_error": "In our tests on 28 metals, its plasma frequencies missed the measured ones by 13% in the median and were mostly too high, most of all in the magnets Fe and FeSn, at 1.7 and 2.6 times the measured."}, "notes": ["BoltzTraP2 interpolated the bands from 1220 irreducible k-points. The sums over the Fermi surface are at 300 K, without spin–orbit coupling. The plasma frequency is Drude's, unscreened. All electrons are taken to have one mean free path λ, which isn't calculated. Correlations that make electrons heavier are left out."], "values": {"plasma_frequency_eV": 4.05, "rms_fermi_velocity_1e5_m_per_s": 5.89, "resistivity_times_mean_free_path_1e-16_ohm_m2": 19.2, "lowest_plasma_frequency_eV": 3.93, "highest_plasma_frequency_eV": 4.26, "resistivity_times_mean_free_path_along_best_axis_1e-16_ohm_m2": 18.6, "resistivity_times_mean_free_path_along_worst_axis_1e-16_ohm_m2": 20.2}, "structure": {"cell": {"a": 5.354, "b": 9.263, "c": 9.129}, "sites": [["Y", "2a", 0, 0, 0], ["Ag", "2a", 0, 0, 0.3362], ["Ag", "2a", 0, 0, 0.6521], ["Ag", "2b", 0, 0.5, 0.2781], ["Ag", "4d", 0, 0.2939, 0.5061], ["Ag", "4d", 0, 0.3446, 0.9951], ["Al", "2b", 0, 0.5, 0.7237], ["Al", "8e", 0.2488, 0.2547, 0.252]], "relaxed_in": "r²SCAN", "starting_structure": "a calculated one from the Open Quantum Materials Database"}, "ground_state": {"method": "r²SCAN", "program": "dft", "energy_above_hull_meV_per_atom": 0, "magnetic_order": "none"}, "notes_on_the_results": {"notes": ["The plasma frequency is 4.26 eV along a, 3.94 along b and 3.93 along c, with a root mean square of 4.05. On their own k-mesh, these sums have 0.32 states per eV and atom at the Fermi level.", "The resistivity times λ is 18.6 × 10⁻¹⁶ Ω m² along a, 18.8 along c and 20.2 along b, with a harmonic mean of 19.2."]}, "run_times": {"this_property": ["r²SCAN single point with band energies, 8 runs (13 atoms, 180 k-points): from 14 s (bands at 59 k-points) to 43 s (bands at 390 k-points) on 16 vCPUs (AMD EPYC), summing to 4.7 min.", "BoltzTraP2, band interpolation and Boltzmann transport, 4 runs (13 atoms, 5 bands): from 5 s (59 irreducible k-points) to 14 s (1,220 irreducible k-points) on 4 vCPUs (AMD EPYC), summing to 33 s.", "Together these used 77 vCPU-minutes."]}}